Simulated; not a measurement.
{"formula": "Li4Zn(NH2)6", "space_group": "C222_1", "property": "large polarons", "method": {"name": "r²SCAN, by Fröhlich's model and Feynman's solution of it, from the band masses, the Born charges and the vibrations at Γ", "program": "dft", "known_error": "In our tests on six simple semiconductors and halides, the electrons' coupling lay within 20% of the value that follows from measurements in five (listed by Devreese, arXiv:cond-mat/0004497) and was half of it in CuCl (whose measured phonon we took from memory), and holes, edges of d or f bands and compounds of Pb, Bi or Po weren't tested."}, "notes": ["Masses are in electron masses, at the polar phonons' energy from each band edge, and α is the Fröhlich coupling. The model leaves out short-range forces, which can trap a carrier whatever its α.", "The remaining notes are on the crystal's structure and ground state.", "The gap in r²SCAN is typically 20 to 30% too narrow, by our tests."], "structure": {"cell": {"a": 4.896, "b": 15.46, "c": 9.91}, "sites": [["Li", "4a", 0.0034, 0, 0], ["Li", "4b", 0, 0.3418, 0.25], ["Li", "4b", 0, 0.8409, 0.25], ["Li", "4b", 0, 0.9978, 0.25], ["Zn", "4b", 0, 0.1699, 0.25], ["N", "8c", 0.2028, 0.0867, 0.3738], ["N", "8c", 0.2387, 0.0812, 0.8683], ["N", "8c", 0.2492, 0.2529, 0.148], ["H", "8c", 0.0745, 0.2814, 0.6365], ["H", "8c", 0.0862, 0.4533, 0.3835], ["H", "8c", 0.0981, 0.4205, 0.8466], ["H", "8c", 0.1783, 0.2584, 0.0518], ["H", "8c", 0.2181, 0.1185, 0.4636], ["H", "8c", 0.2323, 0.1198, 0.9519]], "relaxed_in": "r²SCAN", "starting_structure": "a calculated one from the Materials Project"}, "values": {"electron_frohlich_coupling": 1.74, "electron_polaron_binding_meV": 122, "electron_polaron_mass_m_e": 0.73, "hole_frohlich_coupling": 3.96, "hole_polaron_binding_meV": 283, "hole_polaron_mass_m_e": null, "mean_longitudinal_polar_phonon_meV": 69}, "ground_state": {"method": "r²SCAN", "program": "dft", "energy_above_hull_meV_per_atom": 0, "magnetic_order": "none"}, "notes_on_the_results": {"notes": ["ε∞ is 2.70 and ε₀ is 5.01, and 1/ε∞ − 1/ε₀, as a mean over directions, is 0.170. The longitudinal polar modes that screen most lie between 53 and 91 meV.", "Electrons, at Γ: the conductivity mass is 0.52, and α uses ⟨√m⟩² = 0.51. Summed over the polar modes, α is 1.74, and with a mean phonon of 69 meV the length √(ħ/2mω) is 10.4 Å. The polaron is bound by 122 meV, and its mass is 0.73.", "Holes, at Γ: the conductivity mass is 2.8, and α uses ⟨√m⟩² = 2.6. Summed over the polar modes, α is 3.96, and with a mean phonon of 68 meV the length √(ħ/2mω) is 4.6 Å. The polaron is bound by 283 meV, and its mass is 9.2. With the band's anisotropy, the coupling adds to the polaron's mass, to first order, as α = 5.16 would in a round band. By direction and band, the masses run from about 0.81 to 6.6 or more, so one mass stands for them only roughly. So heavy a carrier, with so short a length, may really be a small polaron, which this model doesn't describe. The band is no ellipsoid, and by a rough estimate its warping could change the polaron's mass by over a fifth. So the polaron's mass counts as no value.", "Each band within 0.12 eV of an edge is calculated out to 0.4 Å⁻¹ from it, and interpolated smoothly between the calculated directions. The conductivity mass is from the carriers' mean squared speed in those bands, by Boltzmann's weights. Their kT is set to two fifths of the phonons' energy, so that a parabolic band's current would be carried at that energy.", "For the coupling and the range of masses, a band is taken as a parabola in each direction, which understates α and the polaron's mass where it flattens further out. Where it doesn't reach the phonons' energy, the parabola is fitted where it comes nearest to that, and is rough. In the coupling, a split-off band counts by its Boltzmann factor at 300 K, or is left out if it's over 0.04 eV away and flat in some direction. A polaron's mass is the conductivity mass times the factor that Feynman's whole solution gives for the ellipsoid that best fits its band."]}, "run_times": {"this_property": ["r²SCAN DFPT Γ-point phonons, permittivity and Born charges with their ground state (46 atoms, 45 k-points, further k-points of its own for the field's response): 2.1 min on 16 vCPUs (Intel Xeon).", "r²SCAN single point with band energies (46 atoms, 45 k-points, bands at 56 k-points): 16 s on 16 vCPUs (AMD EPYC).", "r²SCAN single point with band energies (46 atoms, 45 k-points, bands at 169 k-points): 27 s on 16 vCPUs (Intel Xeon).", "Together these used 45 vCPU-minutes."]}}